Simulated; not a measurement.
{"material": "amorphous ZrO₂", "defect": "interstitial B", "method": "These results are calculated by density functional theory, in the hybrid HSE06 unless a key names another functional. The film is modelled by 6 periodic cells, with no surface, which were chosen from 12 for a low energy and a wide gap. First the learned potential PET-MAD-S 1.6 quenched them from the melt at about 70 K/ps, with springs to keep hot anions from pairing. r²SCAN then aged each by keeping whichever of over 100 local disturbances lowered it, and r²SCAN+rVV10 relaxed it to zero stress. Plain r²SCAN then relaxed its atoms once more. Each site is a random hollow of a cell. The film only relaxes about the defect, and isn't melted or annealed with it, so an impurity that was there during growth may be bonded otherwise. The search can move the defect by a bond or more, and to another place at each charge. Our plane-wave PAW DFT code relaxed each charge at fixed volume and spin, first in r²SCAN (500 eV) from distorted starts and from the neighbouring charges' structures, and then in HSE06 (450 eV) from the best of those, at Γ. Spin–orbit coupling and zero-point motion are left out. Charged cells have Kumagai and Oba's correction, and vertical levels that of Gake et al., both in our own code, with the film's dielectric constants from perturbation theory in r²SCAN, at Γ in one to three of its cells.", "known_error": "In our tests, mostly on vacancies, H and main-group guests in oxides and nitrides, a site's thermodynamic level in HSE06 moved by 0.05 eV in VASP at the same structures (root mean square), by 0.2 in a cell four times as large, and by 0.2 with 60% more starts, which moved a mean of six sites by 0.1. Most hardly moved, and a few by 1 eV or more. Those starts moved HSE06's vertical levels by 0.4 eV, and formation energies in both HSE06 and r²SCAN by 0.2, apart from two sites in Si₃N₄. Where we compared them, HSE06's gaps of such cells lay from about 1.5 eV under measured ones (SiO₂ and AlN) to about 1 over (Nb₂O₅), so whether a level near an edge is in a real film's gap isn't settled.", "check_against_measurements": "In HSE06, eleven vertical levels in amorphous oxides were 0.9 eV from measured absorption, photoemission and detrapping energies (root mean square), which misses our bar of 0.6, though an absorption also has the attraction that these leave out. The error in a change was 1.2 eV, against 2.1 for predicting none. HSE06's thermodynamic levels in two silicate glasses failed against redox potentials in melts: under 80% of pairs were in order, and changes were worse than predicting none. A melt compensates each charge and these cells don't, and the errors follow the defect's charge, by about 1 eV for each unit.", "definitions": "A level is the Fermi level at which two relaxed charges are equal in energy, whatever barrier lies between them. A vertical level keeps the atoms of its first charge, and has no attraction between electron and hole. Each method's edges are its own highest filled and lowest empty levels of the same cell with nothing added. They can be tail states, and they and the film's own traps can lie on the miscoordinated atoms that a fast quench leaves. U is the level at which a charge gains an electron less that at which it loses one. It is given only at sites where every carrier is on or beside the defect, and the spin on the B changes in both steps with no bond between anions made or broken, so its mean needn't be the difference of the mean levels. A carrier counts as spread if under about half of it lies in a sphere of 15 atoms' volume. So small a cell can't hold a shallow, hydrogen-like state. A state with no unpaired electron is spin-restricted. Each method has its own state of each charge, which is the lowest that it found, except that one with a spread carrier has to be 0.7 eV lower to count, and one with a carrier trapped elsewhere 0.5 eV. Charges that weren't tried can be lower, as the film itself can trap further carriers. A bond is any contact within 0.45 Å of the covalent radii's sum that no third atom bridges at over 80°. Formation energies have the Fermi level at the method's own valence edge, and exchange atoms with α-rhombohedral B. They leave out what the glass itself gained, where undoing the defect shows a gain. If the B held all the change, its formal valence would be the charge. An atom's spin or share is that in its Voronoi cell.", "charges_tried": ["+3", "+2", "+1"], "site": "4 of 6", "place_angstrom": [10.43, 4.3, 10.85], "the_host_cells_atoms_by_number_of_bonds_in_r2scan": {"O": {"2": 1, "3": 39, "4": 31, "5": 1}, "Zr": {"5": 1, "6": 10, "7": 18, "8": 6, "9": 1}}, "structure_before_relaxing_made_from_the_r2scan_host": {"lattice_angstrom": [[11.041, -0.107, 0.122], [-0.105, 10.782, 0.028], [0.122, 0.026, 10.953]], "positions_angstrom": {"O1": [5.51, 8.08, 8.32], "O2": [8.86, 9.59, 6.84], "O3": [7.61, 2.28, 3.08], "O4": [1.16, 2.98, 8.62], "O5": [11.15, 0.5, 3.02], "O6": [10.38, 8.75, 3.16], "O7": [1.52, 3.02, 2.98], "O8": [6.47, 6.99, 5.69], "O9": [3.62, 4.67, 4.07], "O10": [1.68, 5.75, 6.64], "O11": [10.13, 2.62, 3.97], "O12": [0.01, 10.02, 5.31], "O13": [8.97, 2.96, 6.81], "O14": [3.44, 6.19, 1.74], "O15": [5.95, 10.81, 1.0], "O16": [10.96, 1.45, 0.61], "O17": [1.36, 7.7, 2.43], "O18": [6.65, 10.37, 7.87], "O19": [3.98, 9.47, 10.57], "O20": [6.3, 4.5, 7.44], "O21": [0.98, 7.93, 10.6], "O22": [0.72, 5.46, 1.34], "O23": [4.55, 5.43, 10.55], "O24": [4.47, 9.23, 6.11], "O25": [5.47, 8.26, 1.84], "O26": [9.02, 11.32, 9.09], "O27": [6.74, 1.75, 6.03], "O28": [7.2, 5.17, 1.77], "O29": [3.93, 6.95, 5.13], "O30": [5.68, 6.32, 3.46], "O31": [2.52, 0.99, 10.52], "O32": [7.64, -1.32, 10.39], "O33": [5.76, 2.84, 0.75], "O34": [9.82, 8.29, 8.94], "O35": [1.56, 7.88, 5.03], "O36": [2.75, 9.08, 8.3], "O37": [1.91, 10.08, 1.52], "O38": [4.08, 3.5, 6.29], "O39": [7.22, 4.72, 9.86], "O40": [0.88, 5.55, 4.19], "O41": [8.94, 8.22, 0.98], "O42": [7.56, 8.13, 3.37], "O43": [6.88, 9.59, 5.28], "O44": [6.84, 4.45, 4.73], "O45": [9.06, 0.79, 5.12], "O46": [0.67, 7.89, 7.31], "O47": [8.34, 10.53, 2.71], "O48": [5.5, -0.41, 3.36], "O49": [9.83, 6.15, 10.54], "O50": [5.21, 0.97, 9.47], "O51": [3.99, 3.34, 8.91], "O52": [4.86, 1.91, 4.15], "O53": [9.47, 3.35, 9.7], "O54": [9.57, 6.08, 2.7], "O55": [1.84, 5.56, 9.3], "O56": [7.26, 2.23, 8.6], "O57": [9.19, 7.46, 5.36], "O58": [6.47, 7.07, 10.67], "O59": [8.13, 1.59, 0.54], "O60": [2.18, 0.72, 4.27], "O61": [10.13, 5.5, 7.65], "O62": [3.83, 1.21, 1.72], "O63": [4.37, 0.84, 7.04], "O64": [9.39, 4.86, 4.84], "O65": [3.43, 8.74, 3.34], "O66": [2.5, 3.34, 0.59], "O67": [1.54, 2.87, 5.88], "O68": [10.7, 0.94, 7.19], "O69": [9.55, 3.51, 1.63], "O70": [7.68, 6.7, 8.24], "O71": [0.52, 10.59, 9.18], "O72": [4.08, 5.98, 7.49], "Zr73": [10.72, 9.62, 7.65], "Zr74": [2.8, 7.58, 6.77], "Zr75": [7.3, 9.25, 1.59], "Zr76": [3.0, 2.78, 4.47], "Zr77": [8.45, 4.33, 8.25], "Zr78": [0.15, 6.69, 9.0], "Zr79": [5.44, 2.51, 7.7], "Zr80": [7.26, 0.61, 10.04], "Zr81": [8.38, 7.53, 10.12], "Zr82": [1.66, 1.44, 1.62], "Zr83": [7.89, 3.7, 0.48], "Zr84": [10.78, 4.38, 3.03], "Zr85": [10.85, 1.71, 9.5], "Zr86": [5.32, 11.05, 5.41], "Zr87": [4.04, 9.83, 1.67], "Zr88": [5.87, 1.57, 2.38], "Zr89": [5.1, 5.24, 5.52], "Zr90": [5.41, 8.26, 4.19], "Zr91": [10.85, 6.29, 5.84], "Zr92": [1.23, 9.45, 3.61], "Zr93": [1.96, 9.71, 10.28], "Zr94": [7.88, 6.15, 3.91], "Zr95": [2.4, 4.1, 7.58], "Zr96": [9.0, 9.47, 4.52], "Zr97": [2.4, 5.25, 0.23], "Zr98": [5.48, 6.19, 1.32], "Zr99": [2.59, 6.54, 3.58], "Zr100": [8.26, 3.01, 4.91], "Zr101": [0.26, 1.38, 5.06], "Zr102": [9.49, 1.45, 2.2], "Zr103": [7.15, 8.35, 7.05], "Zr104": [4.1, 2.28, 10.67], "Zr105": [10.69, 7.28, 1.55], "Zr106": [8.44, 0.9, 7.16], "Zr107": [4.62, 9.93, 8.41], "Zr108": [5.67, 6.0, 8.92], "B109": [10.43, 4.3, 10.85]}}, "gap_in_hse06_ev": 4.98, "gap_in_r2scan_ev": 3.82, "levels": [{"charges": "+3/+2", "above_valence_edge_in_hse06_ev": 4.03, "below_conduction_edge_in_hse06_ev": 0.95, "above_valence_edge_in_r2scan_ev": 3.19, "notes_on_hse06": ["Here a carrier lies mainly on the film's atoms beyond the defect's first neighbours at charge +2, in a trap that the film has anyway or that the defect made."]}, {"charges": "+2/+1", "above_valence_edge_in_hse06_ev": 3.42, "below_conduction_edge_in_hse06_ev": 1.56, "above_valence_edge_in_r2scan_ev": 2.71, "notes_on_hse06": ["Here a carrier lies mainly on the film's atoms beyond the defect's first neighbours at charge +2, in a trap that the film has anyway or that the defect made."]}, {"charges": "+3/+1", "above_valence_edge_in_hse06_ev": 3.72, "below_conduction_edge_in_hse06_ev": 1.25, "above_valence_edge_in_r2scan_ev": 2.95}], "vertical_levels": [{"from_charge": "+1", "to_charge": "+2", "above_valence_edge_in_hse06_ev": 1.42, "below_conduction_edge_in_hse06_ev": 3.56}], "states_in_hse06": [{"charge": "+3", "unpaired_electrons": 0, "lowest_of_the_charges_tried_at_fermi_levels": "below 3.72 eV", "formation_energy_in_r2scan_ev": -7.3, "correction_included_in_hse06_ev": 0.88, "bonds_of_the_added_B": "O at 1.37, O at 1.39, O at 1.42 Å", "unpaired_electrons_tried_in_either_method": [0], "starts": {"HSE06": 1, "r²SCAN": 9}, "largest_force_ev_per_angstrom": 0.021, "relaxed_positions_of_atoms_that_moved_over_0.15_angstrom": {"O1": [5.75, 8.06, 8.3], "O2": [8.86, 9.8, 6.61], "O3": [7.53, 2.45, 2.79], "O4": [1.32, 2.83, 8.56], "O10": [1.53, 5.82, 6.89], "O11": [9.97, 2.75, 3.59], "O13": [8.92, 3.08, 6.71], "O21": [0.79, 7.91, 10.45], "O28": [7.11, 5.24, 1.91], "O31": [2.36, 0.92, 10.48], "O33": [5.52, 2.81, 0.86], "O34": [9.36, 8.3, 8.51], "O36": [2.88, 8.96, 8.37], "O39": [7.23, 4.52, 9.96], "O45": [9.09, 0.96, 4.99], "O49": [9.91, 5.84, 10.41], "O53": [9.86, 3.58, 9.63], "O55": [1.84, 5.39, 9.37], "O59": [8.13, 1.68, 0.4], "O60": [2.11, 0.72, 4.12], "O69": [9.53, 3.94, 1.02], "O70": [7.68, 6.43, 8.3], "O71": [0.54, 10.47, 9.08], "Zr78": [0.34, 6.54, 8.77], "Zr83": [7.39, 3.65, 0.75], "Zr85": [11.08, 1.54, 9.47], "Zr88": [5.74, 1.47, 2.44], "Zr102": [9.41, 1.44, 2.06], "Zr103": [7.47, 8.28, 7.06], "Zr104": [4.0, 2.09, 10.62], "Zr107": [4.75, 9.86, 8.38], "B109": [9.88, 4.44, 10.7]}}, {"charge": "+2", "unpaired_electrons": 1, "carriers": "some trapped elsewhere in the film", "formation_energy_in_r2scan_ev": -4.11, "correction_included_in_hse06_ev": 0.5, "bonds_of_the_added_B": "O at 1.38, O at 1.40, O at 1.40 Å", "atoms_with_most_spin": [{"atom": "Zr81", "spin": 0.34, "from_the_added_atom_angstrom": 3.6, "bonds": "O at 2.00, O at 2.04, O at 2.08, O at 2.08, O at 2.16, O at 2.49 Å"}, {"atom": "Zr103", "spin": 0.34, "from_the_added_atom_angstrom": 5.9, "bonds": "O at 2.08, O at 2.11, O at 2.14, O at 2.21, O at 2.22, O at 2.27, O at 2.78 Å"}], "other_minima": [{"uncorrected_energy_over_this_in_hse06_ev": 0.32, "unpaired_electrons": 1}, {"uncorrected_energy_over_this_in_hse06_ev": 0.68, "unpaired_electrons": 1, "carriers": "on or beside the defect"}], "unpaired_electrons_tried_in_either_method": [1], "starts": {"HSE06": 3, "r²SCAN": 13}, "largest_force_ev_per_angstrom": 0.024, "relaxed_positions_of_atoms_that_moved_over_0.15_angstrom": {"O3": [7.55, 2.44, 2.83], "O4": [1.29, 2.87, 8.58], "O10": [1.57, 5.8, 6.82], "O11": [9.98, 2.69, 3.66], "O28": [7.12, 5.24, 1.91], "O33": [5.55, 2.83, 0.87], "O34": [9.96, 8.18, 8.9], "O39": [7.23, 4.54, 9.94], "O49": [9.97, 5.83, 10.46], "O53": [9.82, 3.58, 9.66], "O69": [9.56, 3.93, 1.05], "O70": [7.68, 6.49, 8.25], "Zr78": [0.29, 6.65, 8.78], "Zr81": [8.35, 7.65, 9.95], "Zr83": [7.42, 3.68, 0.74], "Zr85": [11.05, 1.56, 9.47], "Zr88": [5.75, 1.5, 2.47], "B109": [9.91, 4.45, 10.72]}}, {"charge": "+1", "unpaired_electrons": 0, "carriers": "on or beside the defect", "lowest_of_the_charges_tried_at_fermi_levels": "above 3.72 eV", "formation_energy_in_r2scan_ev": -1.4, "correction_included_in_hse06_ev": 0.15, "bonds_of_the_added_B": "O at 1.38, O at 1.41, Zr at 2.40 Å", "other_minima": [{"uncorrected_energy_over_this_in_hse06_ev": 0.66, "unpaired_electrons": 2, "carriers": "some trapped elsewhere in the film"}], "unpaired_electrons_tried_in_either_method": [0, 2], "starts": {"HSE06": 2, "r²SCAN": 19}, "largest_force_ev_per_angstrom": 0.031, "relaxed_positions_of_atoms_that_moved_over_0.15_angstrom": {"O1": [5.68, 8.03, 8.3], "O2": [8.84, 9.81, 6.6], "O3": [7.56, 2.39, 2.93], "O4": [1.14, 3.1, 8.76], "O10": [1.61, 5.78, 6.78], "O28": [7.16, 5.23, 1.94], "O31": [2.4, 0.94, 10.42], "O34": [9.23, 8.37, 8.45], "O36": [2.87, 8.99, 8.33], "O39": [7.45, 4.53, 9.99], "O49": [9.93, 6.3, 10.45], "O53": [9.94, 3.26, 9.29], "O55": [2.19, 5.66, 9.34], "O61": [9.98, 5.57, 7.49], "O70": [7.64, 6.46, 8.3], "O71": [0.51, 10.32, 9.09], "Zr73": [10.63, 9.56, 7.5], "Zr78": [0.31, 6.41, 8.93], "Zr83": [7.68, 3.68, 0.78], "Zr85": [11.02, 1.33, 9.5], "Zr93": [2.03, 9.57, 10.24], "Zr95": [2.56, 4.21, 7.6], "Zr103": [7.44, 8.29, 7.07], "Zr107": [4.75, 9.86, 8.39], "B109": [11.13, 3.91, 9.08]}}]}